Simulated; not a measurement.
{"formula": "LiAc2NpS6", "space_group": "P2_1/c", "property": "electric field gradients and quadrupole couplings", "method": {"name": "r²SCAN", "program": "dft", "known_error": "In our tests on 74 crystals, none a known magnet or with a U, 83 quadrupole couplings lay typically 10% from the measured ones, but small ones can be far off, and in four salts with nearly degenerate d orbitals Fe's Mössbauer splittings were mostly 1.6 to 3 times too large."}, "notes": ["The gradients are for atoms at rest. Vzz is the tensor's principal value of largest size. A coupling is the size of eQVzz/h, for the isotope's tabulated quadrupole moment Q (Stone, IAEA, INDC(NDS)-0833, 2021). A site's number counts its element's sites in the structure's order.", "Spin–orbit coupling is left out, which can move the gradients at and beside Np. In our tests it moved some heavy elements' by next to nothing, and Bi's in Bi₂Se₃ by over half.", "We haven't compared a gradient at Ac with measurement, so the known error doesn't cover it.", "The gradients are those of the magnetic state, whose order, uneven filling of the orbitals or slight distortion can give a site a gradient or an asymmetry that the structure's symmetry forbids. Where it makes a site's atoms differ, the largest is given. An NQR line leaves out the hyperfine field of that order, which would split it.", "The remaining notes are on the crystal's structure and ground state.", "A partly filled 5f shell has several states in r²SCAN, and a calculation can end in one that is up to 0.1 eV per atom above the lowest, with another gap and another ranking of the magnetic orders.", "The ground state's moments on neptunium are the spins alone, without the orbital moments that spin–orbit coupling brings. The real moments on neptunium, and their order, may be quite different, or they may vanish.", "r²SCAN puts the filled 5f levels of neptunium too high and the empty ones too low, so the real gap may be much wider than r²SCAN's.", "With spin–orbit coupling a gap in r²SCAN is usually too narrow, so it needn't be nearer the real one than the gap without.", "r²SCAN can choose the wrong magnetic order, or give one to a crystal that really has none."], "values": {"sites": {"Li": {"Vzz_1e21_V_per_m2": 0.077, "asymmetry": 0.67, "Vzz_axis": "at 84° to its shortest bond (to S)", "isotope": "7Li", "quadrupole_coupling_size_MHz": 0.075, "highest_NQR_line_MHz": 0.04}, "Ac": {"Vzz_1e21_V_per_m2": -12.9, "asymmetry": 0.52}, "Np": {"Vzz_1e21_V_per_m2": null}, "S1": {"Vzz_1e21_V_per_m2": 1.45, "asymmetry": 0.43, "isotope": "33S", "quadrupole_coupling_size_MHz": 2.43, "highest_NQR_line_MHz": 1.25}, "S2": {"Vzz_1e21_V_per_m2": -2.08, "asymmetry": 0.77, "isotope": "33S", "quadrupole_coupling_size_MHz": 3.49, "highest_NQR_line_MHz": 1.91}, "S3": {"Vzz_1e21_V_per_m2": -1.07, "asymmetry": 0.44, "isotope": "33S", "quadrupole_coupling_size_MHz": 1.8, "highest_NQR_line_MHz": 0.927}}}, "structure": {"cell": {"a": 6.775, "b": 7.518, "c": 11.72, "beta": 124}, "sites": [["Li", "2a", 0, 0, 0], ["Ac", "4e", 0.2191, 0.0912, 0.7497], ["Np", "2d", 0.5, 0, 0.5], ["S", "4e", 0.1347, 0.1837, 0.4493], ["S", "4e", 0.2681, 0.6962, 0.4457], ["S", "4e", 0.3528, 0.0266, 0.2459]], "relaxed_in": "r²SCAN", "starting_structure": "a calculated one from the Alexandria database"}, "ground_state": {"method": "r²SCAN", "program": "dft", "energy_above_hull_meV_per_atom": 66, "magnetic_order": "antiferromagnetic"}, "notes_on_the_results": {"notes": ["In 10²¹ V/m², Vzz comes out as −7.34 (asymmetry 0.45) at Np. That isn't given as a value, since the f shell may be partly filled, and this calculation can't be relied on for which of its orbitals are filled."]}, "run_times": {"this_property": ["r²SCAN single point with electric field gradients (20 atoms, 90 k-points, spin-polarised): 4.6 min on 16 vCPUs (Intel Xeon)."]}}